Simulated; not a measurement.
{"formula": "CsErS2", "space_group": "P6_3/mmc", "property": "dielectric response", "method": {"name": "r²SCAN perturbation theory for the field, and r²SCAN+rVV10 finite displacements for the vibrations, at 0 K", "program": "our DFT code", "known_error": "In our tests against measurements, in r²SCAN, electronic permittivities of main-group and closed-shell compounds were typically 4% too high (65 crystals), and static ones under 20 were 4% off (85, mostly measured at room temperature), but no tested crystal had 4f in the core without being an oxide."}, "notes": ["The indices and the reflectance, at normal incidence, hold well below the gap and above the vibrations, and the polarisability is by Clausius and Mossotti's relation. A single permittivity is a mean over directions, and the single index and the reflectance follow from the mean electronic permittivity. The principal indices are listed lowest first, and the birefringence is their spread.", "Tensors have x along a and y in the plane of a and b, and a Born tensor is that of the atom at its site's listed position, with a row for each direction of the field.", "The listed frequencies are harmonic, at Γ and transverse, with each degenerate set given once. Stability away from Γ wasn't calculated.", "The remaining notes are on the crystal's structure and ground state.", "Er is calculated as trivalent, with its 4f electrons held in the core, so their moment and levels are left out. Its PAW file is pslibrary's, regenerated with an added f projector that was set by agreement with VASP.", "The gap in r²SCAN+rVV10 is usually too narrow, but the 4f levels that are left out, above all Pr's and Tb's, can really lie inside a wide gap, and make the real one narrower still."], "structure": {"cell": {"a": 4.014, "c": 15.987}, "sites": [["Cs", "2c", "1/3", "2/3", 0.25], ["Er", "2a", 0, 0, 0], ["S", "4f", "1/3", "2/3", 0.5909]], "relaxed_in": "r²SCAN+rVV10", "starting_structure": "a calculated one from the Open Quantum Materials Database"}, "values": {"static_permittivity": 11.2, "electronic_permittivity": 4.68, "ionic_permittivity": 6.51, "refractive_index": 2.16, "principal_refractive_indices": [2.088, 2.2, 2.2], "birefringence": 0.112, "reflectance_below_the_gap": 0.135, "electronic_polarisability_Å3_per_formula_unit": 14.7, "static_permittivity_tensor": [[12.4, 0, 0], [0, 12.4, 0], [0, 0, 8.67]], "electronic_permittivity_tensor": [[4.84, 0, 0], [0, 4.84, 0], [0, 0, 4.36]], "born_charges_e": [{"site": "Cs", "mean": 1.41, "tensor": [[1.05, 0, 0], [0, 1.05, 0], [0, 0, 2.14]]}, {"site": "Er", "mean": 3.5, "tensor": [[4.21, 0, 0], [0, 4.21, 0], [0, 0, 2.08]]}, {"site": "S", "mean": -2.46, "tensor": [[-2.63, 0, 0], [0, -2.63, 0], [0, 0, -2.11]]}], "infrared_active_frequencies_cm-1": [62, 109, 178, 239], "permittivity_that_each_adds": [0.0, 0.72, 5.06, 0.72], "other_optical_frequencies_cm-1": [37, 50, 75, 94, 176, 217, 218, 284, 288, 294], "highest_polar_longitudinal_frequency_cm-1": 297}, "ground_state": {"method": "r²SCAN+rVV10", "program": "our DFT code", "energy_above_hull_meV_per_atom": 0, "magnetic_order_without_4f_moments": "none"}, "notes_on_the_results": {"notes": ["Of the 6.51 that the ions add to the mean permittivity, 5.06 comes from the vibration at 178 cm⁻¹ (kinetic energy 79% S and 20% Er), 0.72 from that at 239 cm⁻¹ (71% S and 29% Er) and 0.72 from that at 109 cm⁻¹ (64% Cs, 26% Er and 11% S). The polar vibrations' mean frequency, weighted by what each adds and taken over inverse squares, is 167 cm⁻¹.", "The lowest optical vibration's kinetic energy is 79% Er and 21% S, and the highest one's 80% S and 20% Er.", "The structure's symmetry forbids piezoelectricity."]}, "run_times": {"this_property": ["Our DFT code, r²SCAN+rVV10 finite-difference Γ-point phonons with their ground state (8 atoms, 72 k-points): 97 s on 16 vCPUs (Intel Xeon).", "Our DFT code, r²SCAN DFPT permittivity and Born charges with their ground state (8 atoms, 72 k-points, 128-point k-mesh for the field's response in a reduced basis, 200-point k-mesh for the sum of the electric susceptibility): 3.0 min on 4 vCPUs (Intel Xeon).", "Together these used 38 vCPU-minutes."]}}